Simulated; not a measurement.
{"formula": "WRhPt2", "space_group": "I-4m2", "property": "optical response and colour of a metal", "method": {"name": "r²SCAN", "program": "dft", "known_error": "In our tests on 21 metals, its reflectance near 633 nm missed the measured one by 4 percentage points in the median, but by 19 to 28 in copper, TiN and AuAl₂, and in an earlier test by 38 in VN."}, "notes": ["The spectrum is that of independent particles, without local fields or spin–orbit coupling. The free electrons' damping isn't calculated, but taken as 0.1 eV. The transitions between bands are smeared by 0.1 eV, and their lifetimes, which would smooth peaks and dips, are left out.", "A reflectance is a flat surface's at normal incidence, and the colour is that of its mirror reflection in daylight. They and ε are means over polarisations. The film is free-standing and has that mean ε, and the sunlight is AM1.5G. The sphere is far smaller than the wavelength, and a value for a range is a mean over photon energy.", "The lowest plasmon is taken as the first energy at which ε₁ rises through zero with an ε₂ under 2, or under 5 if that zero is sharp."], "structure": {"cell": {"a": 3.898, "c": 7.808}, "sites": [["W", "2a", 0, 0, 0], ["Rh", "2c", 0, 0.5, 0.25], ["Pt", "2b", 0, 0, 0.5], ["Pt", "2d", 0, 0.5, 0.75]], "relaxed_in": "r²SCAN", "starting_structure": "a calculated one from the Alexandria database"}, "values": {"unscreened_plasma_energy_of_free_electrons_eV": 5.29, "least_unscreened_plasma_energy_over_polarisations_eV": 5.24, "polarisation_of_plasmon_and_onset": "none, as they are those of the mean ε", "lowest_plasmon_eV": null, "interband_onset_eV": null, "reflectance_percent": {"450 nm": 65, "550 nm": 65, "633 nm": 60, "650 nm": 60}, "permittivity_at_633_nm": {"ε1": 18, "ε2": 38}, "interband_ε2": {"0.5 eV": 35, "0.75 eV": 47, "1 eV": 40, "1.25 eV": 31, "1.5 eV": 29, "2 eV": 37, "3 eV": 35, "5 eV": 8.0}, "colour_CIELAB": {"L*": 84, "a*": -4, "b*": -1, "C*": 4}, "sunlight_absorbed_by_an_opaque_piece_percent": 37, "daylight_through_a_10_nm_film_percent": 8, "width_of_hyperbolic_range_eV": 0.0, "absorption_of_a_small_sphere_in_water_um2_per_um3": {"400 to 700 nm": 6.1, "700 to 1350 nm": 3.4}, "mean_interband_ε2_from_800_to_2500_nm": 38}, "ground_state": {"method": "r²SCAN", "program": "dft", "energy_above_hull_meV_per_atom": 27, "magnetic_order": "none"}, "notes_on_the_results": {"notes": ["The free electrons' plasma energy is 5.29 eV (5.3 across c and 5.2 along c). The mean ε₁ first rises through zero at 1.03 eV, but with an ε₂ of 41 that is too damped to count as a plasmon. The mean ε has no plasmon up to 24 eV.", "Up to 8 eV, the mean ε₂ of the transitions between bands has local peaks of 48 at 0.8 eV and 54 at 2.3 eV. It is already over 1 at 0.3 eV, the lowest energy that is looked at, so no onset is given.", "At 633 nm, depending on the polarisation, it reflects 62% across c and 57% along c, a contrast of 5 points.", "The absorption of a small sphere of it in water has no strong, clear peak between 0.5 and 5 eV, but rises to 53 μm² per μm³ by 5 eV. The sphere's plasmon needs ε₁ near −3.5 and a small ε₂.", "From 0.90 eV to 1.12 eV, ε₁ is negative for one polarisation and positive for another, and that is the widest of several such stretches. But to count as hyperbolic it has to be larger in size than ε₂ in both, and no such range is 0.05 eV wide. Within that stretch it comes nearest at 1.00 eV, where ε is −4.2 + 49i across c and 6.1 + 30i along c.", "The remaining notes are on the crystal's structure and ground state.", "Another structure of this formula, one from Alexandria in space group Pmmn, lies 27 meV per atom below the crystal."]}, "run_times": {"this_property": ["r²SCAN single point with independent-particle optics (4 atoms, 972 k-points, 486-point k-mesh for the optics, 74 bands, k·p interpolation between the k-points): 2.5 min on 4 vCPUs (Intel Xeon)."]}}